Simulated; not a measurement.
{"formula": "Sc3PdSe", "space_group": "Cmcm", "property": "Bader charges", "method": {"name": "r²SCAN, with Bader's analysis of the density", "program": "our DFT code", "known_error": "In our tests on over 100 crystals, our DFT code's and VASP's mean charges of an element differed by 0.01 e in the median, and by about 0.3 e at most, in perchlorates, where our DFT code's match a calculation with all the electrons."}, "notes": ["A Bader charge is not an oxidation state: in a salt it's usually smaller, and in an alloy it also counts how the atoms share the space.", "Our own script averages the atoms' charges, and gives any maximum of the density on a bond between two like atoms of a non-metal or metalloid to those atoms.", "Electrons between the atoms, as in an electride, count as an atom's unless the density has a maximum there."], "structure": {"cell": {"a": 3.597, "b": 11.993, "c": 9.863}, "sites": [["Sc", "4c", 0, 0.078, 0.25], ["Sc", "8f", 0, 0.347, 0.0804], ["Pd", "4c", 0, 0.745, 0.25], ["Se", "4a", 0, 0, 0]], "relaxed_in": "r²SCAN", "starting_structure": "a calculated one from the Open Quantum Materials Database"}, "values": {"mean_charges_e": {"Sc": 1.42, "Pd": -2.59, "Se": -1.66}, "mean_basin_volumes_Å3": {"Sc": 13.8, "Pd": 36.1, "Se": 29.0}}, "ground_state": {"method": "r²SCAN", "program": "our DFT code", "energy_above_hull_meV_per_atom": 84, "magnetic_order": "none"}, "run_times": {"this_property": ["Our DFT code, r²SCAN single point with Bader charges (10 atoms, 432 k-points): 73 s on 4 vCPUs (Intel Xeon)."]}}